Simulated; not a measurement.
{"formula": "Y2AgAl", "space_group": "P4/mmm", "property": "optical response and colour of a metal", "method": {"name": "r²SCAN", "program": "dft", "known_error": "In our tests on 21 metals, its reflectance near 633 nm missed the measured one by 4 percentage points in the median, but by 19 to 28 in copper, TiN and AuAl₂, and in an earlier test by 38 in VN."}, "notes": ["The spectrum is that of independent particles, without local fields or spin–orbit coupling. The free electrons' damping isn't calculated, but taken as 0.1 eV. The transitions between bands are smeared by 0.1 eV, and their lifetimes, which would smooth peaks and dips, are left out.", "A reflectance is a flat surface's at normal incidence, and the colour is that of its mirror reflection in daylight. They and ε are means over polarisations. The film is free-standing and has that mean ε, and the sunlight is AM1.5G. The sphere is far smaller than the wavelength, and a value for a range is a mean over photon energy.", "r²SCAN puts the filled d bands of Ag too high, so any transitions from them begin too low, in a true metal by some tenths of an eV.", "The lowest plasmon is taken as the first energy at which ε₁ rises through zero with an ε₂ under 2, or under 5 if that zero is sharp. The strongest peak of energy loss can lie far higher. Over 8 eV ε₁ often grazes zero, so the plasmon can be many eV wide, and another zero could have counted. Its energy hasn't been tested against measurement."], "values": {"unscreened_plasma_energy_of_free_electrons_eV": 3.78, "least_unscreened_plasma_energy_over_polarisations_eV": 3.7, "polarisation_of_plasmon_and_onset": "none, as they are those of the mean ε", "lowest_plasmon_eV": 12.31, "interband_onset_eV": null, "reflectance_percent": {"450 nm": 47, "550 nm": 58, "633 nm": 59, "650 nm": 59}, "permittivity_at_633_nm": {"ε1": -3.8, "ε2": 23}, "interband_ε2": {"0.5 eV": 21, "0.75 eV": 23, "1 eV": 23, "1.25 eV": 29, "1.5 eV": 25, "2 eV": 22, "3 eV": 12, "5 eV": 4.7}, "plasmonic_quality_−ε1/ε2_at_633_nm": 0.17, "colour_CIELAB": {"L*": 80, "a*": -1, "b*": 9, "C*": 9}, "sunlight_absorbed_by_an_opaque_piece_percent": 44, "daylight_through_a_10_nm_film_percent": 25, "width_of_hyperbolic_range_eV": 0.0, "absorption_of_a_small_sphere_in_water_um2_per_um3": {"400 to 700 nm": 19, "700 to 1350 nm": 5.0}, "mean_interband_ε2_from_800_to_2500_nm": 25}, "structure": {"cell": {"a": 3.557, "c": 7.51}, "sites": [["Y", "2g", 0, 0, 0.2485], ["Ag", "1c", 0.5, 0.5, 0], ["Al", "1d", 0.5, 0.5, 0.5]], "relaxed_in": "r²SCAN", "starting_structure": "a calculated one from the Alexandria database"}, "ground_state": {"method": "r²SCAN", "program": "dft", "energy_above_hull_meV_per_atom": 10, "magnetic_order": "none"}, "notes_on_the_results": {"notes": ["The free electrons' plasma energy is 3.78 eV (3.7 across c and 3.9 along c). The mean ε₁ first rises through zero at 0.72 eV, but with an ε₂ of 27 that is too damped to count as a plasmon. The lowest zero that is sharp, or has little loss, is the plasmon at 12.31 eV.", "Up to 8 eV, the mean ε₂ of the transitions between bands has local peaks of 29 at 1.3 eV and 5.9 at 6.4 eV. It is already over 1 at 0.3 eV, the lowest energy that is looked at, so no onset is given. A clear window, in which it stays under 1 just above the plasmon, is looked for only where the plasmon lies under 5 eV.", "At 633 nm, depending on the polarisation, it reflects 60% across c and 57% along c, a contrast of 4 points by the unrounded values.", "The absorption of a small sphere of it in water has no strong, clear peak between 0.5 and 5 eV, but rises to 92 μm² per μm³ by 5 eV. The sphere's plasmon needs ε₁ near −3.5 and a small ε₂.", "From 5.10 eV to 5.87 eV, ε₁ is negative for one polarisation and positive for another, and that is the widest of several such stretches. But to count as hyperbolic it has to be larger in size than ε₂ in both, and no such range is 0.05 eV wide. Within that stretch it comes nearest at 5.40 eV, where ε is −1.4 + 4.6i across c and 1.0 + 5.0i along c."]}, "run_times": {"this_property": ["r²SCAN single point with independent-particle optics (4 atoms, 576 k-points, 38 empty bands, k·p interpolation between the k-points): 2.6 min on 4 vCPUs (AMD EPYC)."]}}